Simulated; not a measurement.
{"formula": "Tl2O", "space_group": "R-3m", "property": "relaxed structure and ground state", "method": {"name": "r²SCAN", "program": "VASP 6.6.1", "in_general": "The crystal is relaxed with density functional theory in VASP, a plane-wave PAW code, using r²SCAN, a meta-GGA functional, with spin. DFT starts from a learned potential's guess (PET-MAD or PET-OMat) where that lies near the starting structure, and from the starting structure too where the guess goes far. A few collinear magnetic orders are tried wherever a moment survives, and the relaxation keeps the starting symmetry unless such an order lowers it. All this is at 0 K, for perfectly ordered crystals, without zero-point energy, spin–orbit coupling, a Hubbard U or long-range dispersion forces. VASP gives the energies, forces and stresses, and our own optimiser moves the atoms and the cell, with the stress corrected for the finite cutoff.", "caveats": ["Spin–orbit coupling, which is left out, may narrow or close this gap. In our tests on 202 insulators with thallium, pooled over methods from PBE and r²SCAN to hybrids and G₀W₀, it took 0.15 eV off the gap in the median, and up to 1.0."]}, "values": {"volume_Å3_per_atom": 23.79, "density_g_per_cm3": 9.88, "formation_energy_eV_per_atom": -0.667, "cohesive_energy_eV_per_atom": 2.99, "band_gap_eV": 0.94, "least_direct_gap_eV": 1.02, "magnetic_order": "none"}, "structure": {"cell": {"a": 3.542, "c": 39.429}, "sites": [["Tl", "6c", 0, 0, 0.1214], ["Tl", "6c", 0, 0, 0.2885], ["O", "6c", 0, 0, 0.4165]], "relaxed_in": "r²SCAN", "starting_structure": "a measured one from the Crystallography Open Database", "before_relaxation": {"space_group": "R-3m", "cell": {"a": 3.516, "c": 37.84}, "sites": [["Tl", "6c", 0, 0, 0.123], ["Tl", "6c", 0, 0, 0.29], ["O", "6c", 0, 0, 0.417]]}}, "measured": ["Measured at an unlisted temperature: a = 3.516 Å and c = 37.840 Å (Sabrowsky, Zeitschrift für anorganische und allgemeine Chemie 381, 266, 1971; COD 1528007). The relaxed volume is 5.8% larger. In the measured cell, the relaxed fractional coordinates put every atom within 0.07 Å of its measured place."], "notes_on_the_results": {"notes": ["Relaxed Tl₂O: space group R-3m, 6 atoms in the primitive cell, 23.79 Å³ per atom, 9.88 g/cm³", "Neighbours: Tl1 has 3 O at 2.54 Å [TlO₃ trigonal pyramid]. Tl2 has 3 O at 2.54 Å [TlO₃ trigonal pyramid]. O has 6 Tl at 2.54 Å [OTl₆ octahedron]. The shortest Tl–Tl distance is 3.54 Å.", "The strongest bonds, judged by their lengths, form layers, and the shortest contact between those is Tl–Tl at 4.09 Å.", "Formation energy: −0.667 eV per atom, from hcp Tl (space group P6_3/mmc) and O₂ molecules.", "Cohesive energy: 2.99 eV per atom, from free atoms. The elements' own are Tl 2.08, O 2.81. These all leave out spin–orbit coupling, which usually lowers a free atom's energy more than a bound one's, and so would probably lower the crystal's cohesive energy.", "Magnetism: no moments survive from a start with parallel spins.", "Band gap (r²SCAN): 0.94 eV, indirect, from a point near k = (0.06, 0.42, 0.89) to a point near k = (0.49, 0, 0.12). At their nearest, the two edges' k-points lie 0.21 Å⁻¹ apart. The least direct gap is 1.02 eV, at Γ. Spin–orbit coupling, which is left out, may narrow or close this gap. In our tests on 202 insulators with thallium, pooled over methods from PBE and r²SCAN to hybrids and G₀W₀, it took 0.15 eV off the gap in the median, and up to 1.0. Here k is in the reciprocal axes of the conventional cell."]}, "run_times": {"this_calculation": ["VASP, r²SCAN single point (6 atoms, 49 k-points, spin-polarised, light settings): 67 s on 4 vCPUs (AMD EPYC).", "The learned potential PET-OMat, finite-difference Hessian to precondition DFT's relaxation, 2 runs (6 atoms): 10 s each on 4 vCPUs (AMD EPYC).", "VASP, r²SCAN relaxation (6 atoms, 100 k-points, 4 steps): 5.2 min on 4 vCPUs (AMD EPYC).", "VASP, r²SCAN relaxation (6 atoms, 169 k-points, 3 steps): 2.1 min on 16 vCPUs (AMD EPYC).", "VASP, r²SCAN single point with band energies, 2 runs (6 atoms, 100 k-points): 2.5 min (bands at 37 k-points) and 5.9 min (bands at 167 k-points) on 4 vCPUs (AMD EPYC).", "Together these used 94 vCPU-minutes."]}}